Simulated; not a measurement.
{"formula": "Ag2NpO4", "space_group": "C2/m", "property": "Bader charges", "method": {"name": "r²SCAN+U (U = 1 eV on Np), with Bader's analysis of the density", "program": "our DFT code", "known_error": "In our tests on over 100 crystals, our DFT code's and VASP's mean charges of an element differed by 0.01 e in the median, and by about 0.3 e at most, in perchlorates, where our DFT code's match a calculation with all the electrons."}, "notes": ["Sites are numbered by element in the order of the structure's list, and are given only where an element's atoms differ by 0.05 e or more.", "A Bader charge is not an oxidation state: in a salt it's usually smaller, and in an alloy it also counts how the atoms share the space.", "Our own script averages the atoms' charges, and gives any maximum of the density on a bond between two like atoms of a non-metal or metalloid to those atoms.", "The values leave out spin–orbit coupling.", "The remaining notes are on the crystal's structure and ground state.", "The ground state's moments on neptunium are the spins alone, without the orbital moments that spin–orbit coupling brings. The real moments on neptunium, and their order, may be quite different, or they may vanish.", "With spin–orbit coupling a gap in r²SCAN+U is usually too narrow, so it needn't be nearer the real one than the gap without.", "r²SCAN+U can choose the wrong magnetic order, or give one to a crystal that really has none."], "values": {"mean_charges_e": {"Ag": 0.68, "Np": 2.8, "O": -1.04}, "charges_of_unlike_sites_e": {"O1": -0.99, "O2": -1.08}, "mean_basin_volumes_Å3": {"Ag": 18.5, "Np": 14.7, "O": 13.1}}, "structure": {"cell": {"a": 12.773, "b": 3.491, "c": 5.138, "beta": 114.68}, "sites": [["Ag", "4i", 0.2993, 0, 0.2619], ["Np", "2a", 0, 0, 0], ["O", "4i", 0.1421, 0, 0.3375], ["O", "4i", 0.4433, 0, 0.1581]], "relaxed_in": "r²SCAN+U (U = 1 eV on Np)", "starting_structure": "a calculated one from the Alexandria database"}, "ground_state": {"method": "r²SCAN+U", "program": "our DFT code", "energy_above_hull_meV_per_atom": 0, "magnetic_order": "antiferromagnetic"}, "run_times": {"this_property": ["Our DFT code, r²SCAN+U single point with Bader charges (14 atoms, 240 k-points, spin-polarised): 56 s on 16 vCPUs (Intel Xeon)."]}}